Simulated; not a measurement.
{"formula": "RbAsPo2", "space_group": "R-3m", "property": "relaxed structure and formation energy", "method": {"name": "r²SCAN+rVV10", "program": "our DFT code", "known_error": "On compounds with a large volume per atom in our tests, it missed measured formation enthalpies by 0.06 eV per atom and volumes by 1.7% on average."}, "notes": ["A learned potential took the relaxation's first steps, and DFT finished it. No distortion of lower symmetry was looked for, except any that an order of spins or orbitals brings, so the crystal may be unstable against one.", "The hull is built from a list of measured and predicted phases of these elements, in the same method. Most of those were relaxed by a learned potential and then loosely by DFT, which in a few left the potential's cell as it was.", "Without spin–orbit coupling, which lowers free atoms of Tl, Pb, Bi and Po, the cohesive energy is too high.", "The density takes Po's mass number as 209.", "Nearly all the compounds of Po from which the hull is built are copies of like elements' compounds, so a missing competing phase is likelier than usual.", "Polonium has no stable isotope, so this crystal is radioactive.", "Without spin–orbit coupling, the gap in r²SCAN+rVV10 of a compound of Pb, Bi or Po can be far wider than the real one, as it is in PbTe and Bi₂Te₃.", "With spin–orbit coupling a gap in r²SCAN+rVV10 is usually too narrow, so it needn't be nearer the real one than the gap without."], "caution": "Some of these results are doubtful; see the notes after them.", "structure": {"cell": {"a": 4.373, "c": 26.114}, "sites": [["Rb", "3a", 0, 0, 0], ["As", "3b", 0, 0, 0.5], ["Po", "6c", 0, 0, 0.2291]], "relaxed_in": "r²SCAN+rVV10", "before_relaxation": {"source": "a guess, made by putting other elements into a structure that a learned potential had relaxed, and scaling its cell", "space_group": "R-3m", "cell": {"a": 4.64, "c": 25.906}, "sites": [["Rb", "3a", 0, 0, 0], ["As", "3b", 0, 0, 0.5], ["Po", "6c", 0, 0, 0.2344]]}}, "values": {"formation_energy_eV_per_atom": -0.325, "energy_above_hull_meV_per_atom": 162, "cohesive_energy_eV_per_atom": 2.52, "band_gap_eV": 0.26, "gap_is_direct": false, "least_direct_gap_eV": 0.45, "density_g_per_cm3": 6.66, "volume_Å3_per_atom": 36.03, "magnetic_order": "none", "formation_energy_with_spin_orbit_eV_per_atom": -0.281, "band_gap_with_spin_orbit_eV": 0.0, "states_at_fermi_level_with_spin_orbit_per_eV_per_atom": 0.004, "dimensions_of_bonding": 3, "is_polar": false, "nearest_neighbours_Å": {"As–Po": 3.0, "Rb–Po": 3.71}, "neighbours": {"Rb": "6 Po at 3.71 Å and 6 Rb at 4.37 Å [cuboctahedron]", "As": "6 Po at 3.00 Å [AsPo₆ octahedron, angles 87 to 93°]", "Po": "3 As at 3.00 Å and 3 Rb at 3.71 Å"}, "lowest_mixture_of_other_formulas": [{"formula": "Rb2Po3", "space_group": "Pnma", "share_of_atoms": 0.625, "formation_energy_eV_per_atom": -0.775, "structure_is_by_analogy": true}, {"formula": "As", "share_of_atoms": 0.25}, {"formula": "Po", "space_group": "P3_221", "share_of_atoms": 0.125, "formation_energy_eV_per_atom": -0.024, "lies_below_the_elements_reference": true, "structure_is_by_analogy": true}], "energy_above_that_mixture_meV_per_atom": 162}, "notes_on_the_results": {"notes": ["The values with spin–orbit coupling rest on a further run, with no atom moved. All the others leave it out. In our tests on six compounds, our DFT code and VASP differed by 0.01 eV per atom on average in the coupling's effect on the formation energy. The states at the Fermi level that it has with the coupling are averaged over about 0.1 eV, and the mesh of k-points doesn't resolve so few.", "With a gap as narrow as this crystal's, r²SCAN+rVV10 can put the wrong valley lowest, as it does in Ge.", "Through its 3 As, Po shares edges with 3 Po, and corners with 9 Po (Po–As–Po 93 to 180°). That count leaves out Rb.", "The formation energy is relative to bcc Rb, grey As and simple cubic Po.", "Another structure of this formula, one built by analogy with a form of RbAsTe₂, in space group P-1, lies 47 meV per atom below the crystal. That structure has a formation energy of −0.372 eV per atom and 39.2 Å³ per atom, and is listed with 8 atoms in its primitive cell. On its own mesh of k-points, that structure's gap is 0.3 eV in r²SCAN+rVV10 (a full calculation, which looks between those k-points, may find it up to 1 eV narrower, or closed).", "No moments survive from a start with parallel spins.", "The band gap is indirect, from a point near k = (0.09, 0.09, 0) to the zone-boundary point k = (0, 0, 1.5). The least direct gap lies at the zone-boundary point k = (0, 0, 1.5). Here k is in the reciprocal axes of the conventional cell.", "With spin–orbit coupling it has no gap, as the valence and conduction bands touch."]}, "run_times": {"relaxation_and_ground_state": ["The learned potential PET-MAD, first guess at the structure, which DFT may not use (4 atoms): 12 s on 4 vCPUs (AMD EPYC).", "Our DFT code, r²SCAN+rVV10 single point, 4 runs (4 atoms): from 4 s (100 k-points, light settings) to 30 s (64 k-points, spin-polarised) on 4 vCPUs, summing to 54 s.", "Our DFT code, r²SCAN+rVV10 relaxation, 2 runs (4 atoms): 2.0 min (338 k-points, 9 steps) and 2.4 min (196 k-points, 13 steps) on 4 vCPUs (Intel Xeon).", "Our DFT code, r²SCAN+rVV10 single point with band energies, 2 runs (4 atoms, 196 k-points): 17 s (bands at 18 k-points) and 21 s (bands at 89 k-points) on 4 vCPUs (Intel Xeon).", "Our DFT code, r²SCAN+rVV10+SOC single point with band energies (4 atoms, 100 k-points, bands at 9 k-points): 54 s on 4 vCPUs (Intel Xeon).", "Our DFT code, r²SCAN+rVV10+SOC single point with density of states (4 atoms, 1,323 k-points): 61 s on 16 vCPUs (Intel Xeon).", "Together these used 45 vCPU-minutes."]}}